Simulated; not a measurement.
{"material": "ScSi", "structure_type": "CrB type", "space_group": "Cmcm (63)", "method": "Plane-wave PAW DFT, on a perfect, fully ordered crystal. r²SCAN, PBEsol and RPBE each relaxed it at 0 K within its space group, and searched its primitive cell for a lower electronic or magnetic state. Each keeps its own lattice. The main method is r²SCAN, whose lattice and moments any further method takes, with no such search. Spin–orbit coupling is left out unless it's named. Each film or square line is a flawless single crystal at 295 K, with the bulk's bands, and with walls that are assumed to scatter every electron diffusely. Grain boundaries, liners, surface states and confinement are left out, so the narrowest widths only show that model's limit. It's solved in the relaxation-time approximation, in which each state takes the transport time of the nearest patch of the Fermi surface in the bulk's full Boltzmann solution for scattering by phonons. A mean is over 192 evenly spread orientations, as for long grains in series.", "lab_check": "This model passed its lab check on elemental metals' films. With diffuse faces the main method differed from 16 measured rises in resistivity of thin single-crystal films, of 6 elemental metals and nearly all from one laboratory, by 39% on average (12 too low), where our limit for passing is 50%, and gave about half of the one magnet's. It differed from 12 less certain values by a factor of 1.5 on average. An earlier study of this model missed a stricter limit on more films. Lines are unchecked. No compound has a firm check.", "conventional_cell_by_method": {"r²SCAN": {"a_A": 3.9916, "b_A": 9.8911, "c_A": 3.6634}, "PBEsol": {"a_A": 3.9473, "b_A": 9.8217, "c_A": 3.6393}, "RPBE": {"a_A": 4.0292, "b_A": 9.9873, "c_A": 3.6944}}, "primitive_cell_in_r²SCAN": {"vectors_A": [[1.9958, -4.9456, 0.0], [1.9958, 4.9456, 0.0], [0.0, 0.0, 3.6634]], "fractional_sites": [["Sc", 0.139, 0.861, 0.75], ["Sc", 0.861, 0.139, 0.25], ["Si", 0.4193, 0.5807, 0.75], ["Si", 0.5807, 0.4193, 0.25]]}, "largest_difference_from_a_fuller_solution_on_the_Cartesian_axes_at_5_to_20_nm_percent": {"r²SCAN": 3.1, "PBEsol": 2.8, "RPBE": 2.5}, "widths_nm": [2, 3, 4, 5, 7, 10, 15, 20, 30, 50], "mean_resistivity_uohm_cm": {"r²SCAN": {"bulk": 29.1, "film": [96.0, 75.6, 64.8, 58.0, 49.9, 43.6, 38.5, 36.0, 33.5, 31.6], "line": [178.0, 129.0, 104.0, 88.6, 71.2, 58.1, 47.9, 42.8, 37.9, 34.1]}, "PBEsol": {"bulk": 27.4, "film": [90.2, 71.0, 60.9, 54.5, 46.9, 41.0, 36.3, 33.9, 31.5, 29.7], "line": [168.0, 121.0, 97.6, 83.4, 67.0, 54.7, 45.0, 40.3, 35.6, 32.1]}, "RPBE": {"bulk": 31.2, "film": [98.9, 78.2, 67.2, 60.3, 52.1, 45.7, 40.7, 38.1, 35.6, 33.7], "line": [181.0, 131.0, 106.0, 90.9, 73.4, 60.2, 50.0, 44.9, 40.0, 36.3]}}, "least_and_most_of_the_orientations_tried_in_r²SCAN_uohm_cm": {"film": {"5 nm": [11.7, 116.0], "10 nm": [10.2, 82.3], "20 nm": [9.4, 64.2]}, "line": {"5 nm": [16.3, 155.0], "10 nm": [12.5, 100.0], "20 nm": [10.6, 72.9]}}, "by_top_face_in_r²SCAN_uohm_cm": {"(001), with the current along [100]": {"film": {"5 nm": 116.0, "10 nm": 82.3, "20 nm": 64.2}, "line": {"5 nm": 153.0, "10 nm": 99.3, "20 nm": 72.4}}, "(001), with the current at right angles to [100]": {"film": {"5 nm": 90.5, "10 nm": 59.5, "20 nm": 43.5}, "line": {"5 nm": 113.0, "10 nm": 69.0, "20 nm": 47.9}}, "(100), with the current along [001]": {"film": {"5 nm": 11.7, "10 nm": 10.2, "20 nm": 9.4}, "line": {"5 nm": 16.3, "10 nm": 12.5, "20 nm": 10.6}}, "(100), with the current at right angles to [001]": {"film": {"5 nm": 47.8, "10 nm": 39.3, "20 nm": 34.7}, "line": {"5 nm": 113.0, "10 nm": 69.0, "20 nm": 47.9}}, "(010), with the current along [001]": {"film": {"5 nm": 13.2, "10 nm": 11.0, "20 nm": 9.82}, "line": {"5 nm": 16.3, "10 nm": 12.5, "20 nm": 10.6}}, "(010), with the current at right angles to [001]": {"film": {"5 nm": 80.4, "10 nm": 65.4, "20 nm": 56.9}, "line": {"5 nm": 153.0, "10 nm": 99.2, "20 nm": 72.3}}, "(110), with the current along [001]": {"film": {"5 nm": 12.2, "10 nm": 10.4, "20 nm": 9.5}, "line": {"5 nm": 16.4, "10 nm": 12.6, "20 nm": 10.6}}, "(110), with the current at right angles to [001]": {"film": {"5 nm": 55.2, "10 nm": 44.1, "20 nm": 38.2}, "line": {"5 nm": 118.0, "10 nm": 73.4, "20 nm": 51.5}}, "(101), with the current along [10-1]": {"film": {"5 nm": 59.1, "10 nm": 45.2, "20 nm": 37.5}, "line": {"5 nm": 80.8, "10 nm": 55.7, "20 nm": 42.6}}, "(101), with the current at right angles to [10-1]": {"film": {"5 nm": 74.4, "10 nm": 51.4, "20 nm": 39.9}, "line": {"5 nm": 115.0, "10 nm": 70.3, "20 nm": 48.7}}, "(011), with the current along [100]": {"film": {"5 nm": 114.0, "10 nm": 80.8, "20 nm": 63.4}, "line": {"5 nm": 155.0, "10 nm": 100.0, "20 nm": 72.9}}, "(011), with the current at right angles to [100]": {"film": {"5 nm": 73.3, "10 nm": 49.7, "20 nm": 37.9}, "line": {"5 nm": 91.2, "10 nm": 58.0, "20 nm": 41.8}}, "(111), with the current along [1-10]": {"film": {"5 nm": 74.5, "10 nm": 53.3, "20 nm": 42.4}, "line": {"5 nm": 119.0, "10 nm": 74.1, "20 nm": 52.0}}, "(111), with the current at right angles to [1-10]": {"film": {"5 nm": 52.6, "10 nm": 40.5, "20 nm": 33.8}, "line": {"5 nm": 75.5, "10 nm": 51.1, "20 nm": 38.8}}}, "mean_resistivity_of_a_10_nm_line": {"range_across_methods_as_percent_of_their_mean": 9.6, "over_copper's_in_the_same_functional": {"r²SCAN": 7.15, "PBEsol": 6.81, "RPBE": 6.94}}, "mean_resistivity_of_a_5_nm_line": {"range_across_methods_as_percent_of_their_mean": 8.5, "over_copper's_in_the_same_functional": {"r²SCAN": 6.1, "PBEsol": 5.81, "RPBE": 5.89}}, "run_times": ["r²SCAN relaxation of the crystal, with a search for lower electronic states, in the DFT code (4 atoms): 88 s on 16 vCPUs (AMD EPYC).", "PBEsol relaxation of the crystal, with a search for lower electronic states, in the DFT code (4 atoms): 42 s on 32 vCPUs (AMD EPYC).", "RPBE relaxation of the crystal, with a search for lower electronic states, in the DFT code (4 atoms): 65 s on 32 vCPUs (AMD EPYC).", "r²SCAN phonons and phonon-limited resistivity, in the DFT code (4 atoms): 396 s on 32 vCPUs (AMD EPYC).", "PBEsol phonons and phonon-limited resistivity, in the DFT code (4 atoms): 430 s on 32 vCPUs (AMD EPYC).", "RPBE phonons and phonon-limited resistivity, in the DFT code (4 atoms): 337 s on 32 vCPUs (AMD EPYC)."]}